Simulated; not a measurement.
{"material": "amorphous SiO₂/largely crystalline HfO₂ with an oxide layer of 75% Ge and 25% Be", "family": "dipole layers between amorphous silica and largely crystalline hafnia", "design": {"dopant": "Ge", "codopant": "Be", "share": 25}, "added_cations_1e14_per_cm2": {"Be": 1.81, "Ge": 5.44}, "method": "Learned potentials made this structure. NEP89 quenched the two films, and PET-MAD relaxed them, and then, with every mass set to 25 u, melted the middle of the stack at 5000 K, held it at 3200 K for 4.5 ps, cooled it to 1400 K in 9 ps and then to 100 K, and relaxed it. r²SCAN at 500 eV (PAW, Γ point, dipole correction) then relaxed it for up to 12 steps, towards 0.12 eV/Å. Atoms tagged 0 stayed where the potentials put them, and those tagged 2 moved as one body. The undoped stacks' and crystalline oxides' values were calculated beforehand in the DFT code, with the same PAW files. A threshold shift is the vacuum step of a blank, which is the same stack with a layer of HfO₂, less this stack's.", "check_against_measurements": "This method missed its check: for six elements, differences between mean shifts were 0.32 V off, where 0.25 was allowed and predicting no change gives 0.44. That supports a large change's direction, and not its size. The other quantities are unchecked. No measured shift was compared for Be. No measured shift was compared for Ge.", "limits": "There is no silicon channel, gate metal or fixed charge, and the layer was put at the interface by hand. The potentials have no explicit long-range electrostatics. PET-MAD's energies favour large dipoles more than r²SCAN's do, so it probably exaggerates differences between layers. The slab's free faces can set its gap. The melt's height is fixed by an assumed volume for each oxide, which the added thickness mostly repeats.", "note": "This is one small glass. Its step scatters from glass to glass by 0.6 to 1.2 V, depending on the layer, so only the mean of many is a prediction. A state's shares are as the DFT code divides it among the atoms, and another division would give other shares.", "zero_of_the_shifts": "The blank only adds HfO₂ to HfO₂, which should shift nothing, yet its vacuum step lies 0.26 ± 0.05 V from that of the stack with no layer, for an unknown cause. So the zero of these shifts is unsure by about that much, and those from the blank were mostly more negative than the measured ones. This layer's mean shift is negative from the blank and positive from the stack with no layer, so the calculation doesn't show which way it moves a threshold.", "threshold_shift_of_all_cells_V": {"mean": -0.013, "standard_error": 0.083, "cells": 125, "mean_from_the_stack_with_no_layer": 0.26}, "r2SCAN": {"vacuum_step_hafnia_less_silica_eV": -0.817, "slab_gap_eV": 3.386, "highest_filled_state_shares": {"O": 0.95, "Si": 0.0, "Hf": 0.05, "Ge": 0.0, "Be": 0.0}, "lowest_empty_state_shares": {"O": 0.56, "Si": 0.05, "Hf": 0.02, "Ge": 0.37, "Be": 0.01}, "threshold_shift_V": -0.645, "largest_force_left_eV_per_angstrom": 0.082, "dopants": {"Be": {"effective_coordination_number": 3.21, "oxygen_bond_angstrom": 1.584, "share_of_its_oxygens_on_Si": 0.43, "share_of_its_oxygens_on_Hf": 0.43}, "Ge": {"effective_coordination_number": 3.97, "oxygen_bond_angstrom": 1.754, "share_of_its_oxygens_on_Si": 0.2, "share_of_its_oxygens_on_Hf": 0.55}}, "Si_O_Si_bridges": 45, "oxygens_on_one_Si": 6, "O_O_bonds": 0}, "structure_from_the_learned_potentials": {"cell_angstrom": [10.5, 10.5, 29.0], "elements": "O Si O O O O O O O O O O O Si Si Si O O Si Si O O O O Si Si O Si Si O Si O Si O O O O Si O Si Si O O O Si O O O O O Si O O O O O O O Si O Si O Si O O Si Si Si Si O O O Hf O O Hf Hf O O O O O O O O O O O O Hf O O O Hf O Hf O O O O O O Hf O Hf O O Hf Hf Hf O O Hf O O O Hf Hf O O O O Hf O Hf Hf O Hf O Hf O Hf O O Hf Hf O O O Hf O O O Hf Ge Ge O O O Ge O O O O O O Ge Be Ge Ge O O O O Be O", "tags": "0110011100010000110011011111000110010011100000101001011000011110001100111112112222211121222111121121222111221121222211221121212211222112221112121111111111111111111111", "positions_angstrom": [[9.02, 7.674, 6.195], [8.13, 7.887, 12.247], [3.057, 8.274, 10.469], [6.569, 7.898, 8.805], [5.704, 0.952, 7.847], [2.596, 9.496, 12.733], [7.878, 6.312, 12.669], [6.429, 1.266, 12.125], [7.184, 9.766, 6.258], [5.627, 4.313, 5.629], [6.888, 3.154, 7.514], [1.725, 3.829, 11.134], [9.786, 10.264, 6.155], [10.114, 6.482, 6.533], [3.222, 9.884, 6.476], [6.782, 3.162, 5.886], [1.015, 6.418, 10.687], [9.092, 10.113, 15.013], [4.653, 4.762, 6.895], [9.652, 3.538, 6.17], [5.883, 6.192, 10.639], [1.484, 10.174, 10.405], [3.261, 10.345, 8.028], [5.937, 2.584, 9.861], [4.627, 6.105, 11.677], [2.417, 6.864, 10.041], [2.757, 1.776, 9.715], [10.111, 9.348, 14.11], [9.175, 4.836, 8.792], [6.327, 1.685, 5.395], [5.993, 0.391, 6.323], [7.13, 10.124, 10.181], [1.469, 10.467, 12.008], [0.166, 2.249, 6.028], [3.303, 5.57, 6.47], [0.864, 8.728, 14.886], [5.41, 5.811, 7.861], [2.508, 6.942, 6.888], [4.82, 9.94, 11.423], [5.799, 2.63, 11.462], [7.748, 8.816, 9.47], [2.224, 7.022, 8.48], [3.272, 8.268, 6.395], [9.987, 6.098, 8.125], [8.67, 9.215, 6.686], [1.891, 0.118, 5.854], [8.507, 7.983, 10.681], [4.352, 3.371, 7.732], [6.682, 3.831, 11.976], [10.084, 5.055, 5.723], [0.534, 0.724, 6.558], [9.827, 4.45, 10.226], [1.067, 7.062, 6.176], [1.92, 1.499, 12.217], [4.522, 5.141, 12.945], [8.748, 9.251, 8.307], [8.274, 3.358, 5.314], [9.363, 3.619, 7.753], [5.638, 2.512, 8.32], [4.187, 2.762, 11.673], [6.391, 10.247, 11.613], [4.495, 7.545, 12.44], [0.55, 4.937, 11.174], [4.597, 10.316, 5.755], [0.81, 0.624, 8.187], [6.348, 6.304, 9.061], [2.667, 2.509, 11.176], [3.753, 8.817, 11.815], [2.168, 0.381, 9.077], [7.698, 5.417, 9.056], [7.097, 9.094, 12.574], [3.462, 5.763, 10.598], [2.473, 9.358, 15.769], [6.898, 8.814, 15.944], [7.227, 9.211, 19.869], [2.028, 0.807, 23.253], [2.025, 9.598, 19.426], [9.324, 6.634, 17.886], [3.777, 7.206, 23.685], [3.777, 10.013, 23.626], [7.276, 10.015, 23.633], [7.279, 1.956, 23.684], [3.778, 4.763, 23.631], [3.341, 0.652, 19.351], [8.847, 1.46, 18.796], [3.603, 6.055, 19.204], [9.018, 4.81, 21.677], [2.278, 8.653, 17.628], [9.026, 7.531, 21.87], [9.027, 0.809, 23.256], [5.526, 10.058, 21.672], [3.801, 8.721, 20.077], [1.69, 5.926, 17.518], [5.317, 9.974, 19.556], [0.207, 8.837, 20.043], [2.028, 6.058, 23.258], [10.066, 4.243, 17.758], [4.54, 0.075, 14.997], [9.016, 10.058, 21.672], [5.53, 6.798, 17.863], [7.275, 4.766, 23.639], [5.526, 4.81, 21.676], [5.529, 0.808, 23.257], [4.553, 2.064, 16.744], [5.533, 5.336, 19.493], [7.973, 3.364, 16.668], [3.777, 1.954, 23.683], [0.278, 3.394, 22.158], [0.245, 2.368, 18.428], [1.975, 4.918, 19.512], [2.025, 4.805, 21.675], [5.559, 3.872, 18.21], [3.779, 8.643, 22.155], [2.028, 2.279, 21.866], [5.528, 7.531, 21.872], [2.025, 10.054, 21.67], [3.62, 6.81, 17.135], [9.1, 5.191, 19.581], [0.275, 10.013, 23.623], [0.278, 7.206, 23.683], [0.224, 3.376, 20.07], [0.639, 0.443, 18.713], [0.278, 8.643, 22.154], [0.071, 10.16, 12.755], [7.278, 3.399, 22.16], [9.159, 9.989, 19.385], [7.279, 7.207, 23.686], [3.778, 3.394, 22.157], [0.37, 5.964, 19.951], [7.149, 2.428, 18.199], [0.279, 1.954, 23.682], [9.026, 6.06, 23.261], [5.53, 2.281, 21.872], [7.562, 3.674, 19.862], [7.442, 7.438, 17.476], [5.528, 6.059, 23.262], [9.028, 2.282, 21.869], [0.276, 4.764, 23.629], [7.109, 0.728, 16.682], [3.973, 2.385, 18.622], [3.776, 3.716, 20.119], [2.027, 7.528, 21.868], [2.128, 0.863, 15.763], [7.277, 8.648, 22.158], [5.782, 10.152, 16.233], [9.484, 5.933, 13.807], [7.385, 6.298, 19.418], [3.417, 2.96, 14.276], [0.065, 5.183, 12.692], [3.624, 1.632, 15.371], [3.806, 5.281, 15.886], [3.789, 7.967, 15.553], [7.506, 6.148, 15.937], [5.771, 1.388, 19.219], [9.409, 7.931, 13.361], [5.973, 3.816, 14.798], [0.05, 5.784, 16.985], [7.478, 4.744, 12.754], [4.365, 4.424, 14.525], [7.38, 4.473, 15.544], [8.419, 4.46, 14.047], [4.936, 9.595, 17.638], [8.706, 9.198, 17.634], [10.422, 6.034, 15.265], [8.204, 9.962, 16.274], [2.097, 3.163, 18.194]]}, "structure_after_r2SCAN": {"cell_angstrom": [10.5, 10.5, 29.0], "elements": "O Si O O O O O O O O O O O Si Si Si O O Si Si O O O O Si Si O Si Si O Si O Si O O O O Si O Si Si O O O Si O O O O O Si O O O O O O O Si O Si O Si O O Si Si Si Si O O O Hf O O Hf Hf O O O O O O O O O O O O Hf O O O Hf O Hf O O O O O O Hf O Hf O O Hf Hf Hf O O Hf O O O Hf Hf O O O O Hf O Hf Hf O Hf O Hf O Hf O O Hf Hf O O O Hf O O O Hf Ge Ge O O O Ge O O O O O O Ge Be Ge Ge O O O O Be O", "tags": "0110011100010000110011011111000110010011100000101001011000011110001100111112112222211121222111121121222111221121222211221121212211222112221112121111111111111111111111", "positions_angstrom": [[9.02, 7.674, 6.195], [8.111, 7.869, 12.242], [3.051, 8.249, 10.476], [6.569, 7.898, 8.805], [5.704, 0.952, 7.847], [2.602, 9.48, 12.725], [7.852, 6.298, 12.645], [6.422, 1.257, 12.124], [7.184, 9.766, 6.258], [5.627, 4.313, 5.629], [6.888, 3.154, 7.514], [1.716, 3.809, 11.145], [9.786, 10.264, 6.155], [10.114, 6.482, 6.533], [3.222, 9.884, 6.476], [6.782, 3.162, 5.886], [1.012, 6.395, 10.676], [9.091, 10.1, 14.971], [4.653, 4.762, 6.895], [9.652, 3.538, 6.17], [5.872, 6.182, 10.627], [1.497, 10.154, 10.391], [3.261, 10.345, 8.028], [5.928, 2.567, 9.859], [4.616, 6.082, 11.668], [2.414, 6.843, 10.038], [2.75, 1.772, 9.716], [10.106, 9.322, 14.076], [9.175, 4.836, 8.792], [6.327, 1.685, 5.395], [5.993, 0.391, 6.323], [7.132, 10.125, 10.177], [1.471, 10.437, 11.994], [0.166, 2.249, 6.028], [3.303, 5.57, 6.47], [0.854, 8.687, 14.839], [5.41, 5.811, 7.861], [2.508, 6.942, 6.888], [4.82, 9.92, 11.406], [5.788, 2.619, 11.461], [7.749, 8.814, 9.473], [2.224, 7.022, 8.48], [3.272, 8.268, 6.395], [9.987, 6.098, 8.125], [8.67, 9.215, 6.686], [1.891, 0.118, 5.854], [8.504, 7.975, 10.677], [4.352, 3.371, 7.732], [6.647, 3.839, 11.954], [10.084, 5.055, 5.723], [0.534, 0.724, 6.558], [9.83, 4.434, 10.214], [1.067, 7.062, 6.176], [1.91, 1.47, 12.209], [4.467, 5.117, 12.927], [8.748, 9.251, 8.307], [8.274, 3.358, 5.314], [9.363, 3.619, 7.753], [5.638, 2.512, 8.32], [4.178, 2.73, 11.673], [6.386, 10.24, 11.606], [4.506, 7.524, 12.428], [0.543, 4.919, 11.174], [4.597, 10.316, 5.755], [0.81, 0.624, 8.187], [6.348, 6.304, 9.061], [2.658, 2.491, 11.185], [3.759, 8.795, 11.812], [2.168, 0.381, 9.077], [7.698, 5.417, 9.056], [7.086, 9.084, 12.563], [3.46, 5.738, 10.579], [2.472, 9.315, 15.713], [6.905, 8.784, 15.877], [7.242, 9.158, 19.8], [2.042, 0.771, 23.189], [2.037, 9.572, 19.378], [9.317, 6.593, 17.833], [3.791, 7.17, 23.621], [3.791, 9.977, 23.562], [7.29, 9.979, 23.57], [7.293, 1.92, 23.62], [3.792, 4.728, 23.567], [3.365, 0.614, 19.303], [8.862, 1.425, 18.738], [3.611, 6.027, 19.163], [9.032, 4.774, 21.613], [2.289, 8.629, 17.573], [9.04, 7.496, 21.806], [9.041, 0.774, 23.192], [5.54, 10.022, 21.608], [3.812, 8.686, 20.012], [1.694, 5.898, 17.473], [5.331, 9.934, 19.498], [0.221, 8.813, 19.981], [2.042, 6.022, 23.194], [10.081, 4.198, 17.684], [4.505, 0.02, 14.947], [9.031, 10.023, 21.608], [5.54, 6.728, 17.787], [7.29, 4.73, 23.575], [5.541, 4.774, 21.613], [5.543, 0.772, 23.193], [4.526, 1.99, 16.687], [5.532, 5.277, 19.428], [7.97, 3.351, 16.623], [3.791, 1.918, 23.62], [0.292, 3.358, 22.094], [0.255, 2.333, 18.354], [1.987, 4.882, 19.457], [2.039, 4.77, 21.611], [5.569, 3.816, 18.142], [3.794, 8.608, 22.091], [2.042, 2.243, 21.802], [5.542, 7.495, 21.808], [2.039, 10.018, 21.606], [3.622, 6.793, 17.098], [9.097, 5.142, 19.529], [0.289, 9.978, 23.559], [0.292, 7.17, 23.62], [0.242, 3.328, 20.005], [0.656, 0.41, 18.642], [0.292, 8.607, 22.09], [0.066, 10.119, 12.715], [7.292, 3.363, 22.097], [9.179, 9.961, 19.316], [7.293, 7.172, 23.622], [3.792, 3.359, 22.093], [0.37, 5.911, 19.878], [7.16, 2.375, 18.139], [0.293, 1.919, 23.619], [9.04, 6.024, 23.197], [5.544, 2.246, 21.808], [7.57, 3.626, 19.802], [7.444, 7.401, 17.442], [5.543, 6.023, 23.198], [9.042, 2.247, 21.806], [0.29, 4.728, 23.565], [7.097, 0.685, 16.628], [3.978, 2.348, 18.567], [3.803, 3.691, 20.054], [2.042, 7.492, 21.804], [2.089, 0.822, 15.685], [7.291, 8.612, 22.094], [5.772, 10.109, 16.172], [9.463, 5.911, 13.804], [7.381, 6.25, 19.36], [3.393, 2.934, 14.247], [0.048, 5.175, 12.68], [3.593, 1.584, 15.312], [3.794, 5.228, 15.882], [3.757, 7.907, 15.478], [7.515, 6.13, 15.871], [5.781, 1.342, 19.146], [9.39, 7.908, 13.346], [5.958, 3.804, 14.748], [0.055, 5.751, 16.946], [7.474, 4.733, 12.726], [4.341, 4.395, 14.507], [7.365, 4.451, 15.499], [8.408, 4.433, 14.008], [4.948, 9.513, 17.58], [8.71, 9.168, 17.572], [10.444, 6.011, 15.227], [8.182, 9.906, 16.212], [2.112, 3.125, 18.147]]}, "run_times": ["melt and quench of 2 cells with the learned potential PET-MAD, 64 runs (166 atoms): 2,776 to 7,722 s each on 4 vCPUs (AMD EPYC, Intel Xeon).", "r²SCAN relaxation, 128 runs (166 atoms): 108 to 814 s each on 16 vCPUs (AMD EPYC, Intel Xeon).", "HSE06 single point, 4 runs (166 atoms): 473 to 689 s each on 16 vCPUs (AMD EPYC)."]}